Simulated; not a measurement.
{"fragment": "Br", "formula": "Br", "face": "Al₃Ti(110)", "about": "Part of a network of reactions for the thermal atomic layer deposition of Al3Ti on itself. The slab was cut from the crystal at rev-vdW-DF2's lattice (a = 3.833, c = 8.610 Å), and is 8.1 Å thick, with its lowest 57% of atoms held and Al outermost. In rev-vdW-DF2 it had the lowest surface energy of 23 endings of 9 low-index faces that aren't polar, each in its smallest cell, at chemical potentials midway between those of the film's equilibria with its two neighbouring solids. In rev-vdW-DF2's tests of this slab with Cl, CO and an adatom, a finer k-mesh than the energies' moved an energy of adsorption by up to 0.03 eV (1.9%), a wider cell (where the site was the same) by 0.007 eV (0.5%), and more held layers by 0.07 eV (4.5%), where the percentages are of those energies' mean size.", "method": "Plane-wave PAW DFT. rev-vdW-DF2 made the structures and vibrations, from starts that learned potentials proposed, and r²SCAN+rVV10, optB88-vdW and RPBE are single points on those structures. optB88-vdW is close kin to rev-vdW-DF2, so their agreement shows little, and RPBE has no dispersion, so it binds large fragments too weakly. A star marks what is adsorbed. Each fragment is alone in its cell on a clean face, where a film that grows is crowded and rough. Energies are electronic, with no zero-point energy unless they say so. The slab is Al66Ti18, with its lowest 48 atoms held, in a cell of 1.40 nm² by 25 Å, with a dipole correction. Its k-mesh is 2×2 shifted for structures and 3×3 shifted for energies, which are extrapolated from a Gaussian smearing of 0.2 eV. Each energy had a search for lower electronic states. rev-vdW-DF2's also tested for a magnet, and the other methods have spin only where it found one. Free molecules and solids were relaxed in rev-vdW-DF2 too, in cells and meshes of their own, and each method has one cutoff for them and the slab. Atoms count as bonded within 1.22 times the sum of their covalent radii plus 0.1 Å, and hollows of different stacking aren't told apart. Wavenumbers are with the slab held still, so by the reduced mass the stretch of a bond to one of its atoms is too low, by up to about half where that atom is much the lighter.", "search": "The learned potential PET-MAD relaxed 32 starts, which were made by docking it at random sites. Another learned potential relaxed 48 more starts. DFT relaxed 4 of the proposed structures.", "known_errors": ["Against 9 binding energies of H, O and small molecules on Ru, Rh and Ir, derived from measurements, the mean absolute error was 0.33 eV (29% of the mean size) in rev-vdW-DF2, 0.49 (43%) in r²SCAN+rVV10, 0.33 (29%) in optB88-vdW and 0.29 (25%) in RPBE. In rev-vdW-DF2, all of them were too strong. RPBE's error is mostly that of NH₃ and two alkanes, which it binds too weakly or not at all. In rev-vdW-DF2, 7 differences between them of over 0.2 eV (0.61 on average) were 25% off, and 100% had the right sign. So rev-vdW-DF2 missed our pass mark (0.2 eV and 25%, with differences under 50% off and 85% right in sign). Trends between faces are barely tested. No measured case had a halogen, a precursor or a large ligand, or was on Mo or a compound.", "A random 75 early fragments were searched again, about three times as hard and from another seed. In rev-vdW-DF2 that found a state over 0.1 eV lower (3% of a mean formation energy) in 6 of them, by at most 0.8 eV. The larger ones among them had had about 50 to 65 starts on PET-MAD, where later ones have 112."], "adsorption_energy_eV": {"reaction": "Br(g) → Br*", "unpaired_electrons_in_the_gas": 1, "rev-vdW-DF2": -3.22, "r²SCAN+rVV10": -3.28, "optB88-vdW": -3.23, "RPBE": -2.84, "range": "0.44 eV, 14% of their mean size (0.06 eV without RPBE)", "signs": "agree"}, "formation_energy_eV": {"reaction": "HBr(g) → Br* + 0.5 H2(g)", "rev-vdW-DF2": -1.54, "r²SCAN+rVV10": -1.59, "optB88-vdW": -1.61, "RPBE": -1.24, "range": "0.37 eV, 25% of their mean size (0.07 eV without RPBE)", "signs": "agree"}, "desorption": {"about": "Whole, by detailed balance with an ideal gas, assuming that every collision sticks with no barrier, on 15 sites a nm². It may react sooner. The adsorbate's atoms vibrate harmonically on a rigid slab, with imaginary modes and those under 50 cm⁻¹ raised to that, which understates the entropy of what is loosely bound.", "°C": [200, 300, 400], "rev-vdW-DF2_zero_point_change_on_adsorbing_eV": 0.02, "free_energy_of_adsorption_at_10_Pa_eV": {"rev-vdW-DF2": [-2.25, -2.05, -1.85], "r²SCAN+rVV10": [-2.31, -2.11, -1.91], "optB88-vdW": [-2.26, -2.06, -1.86], "RPBE": [-1.86, -1.66, -1.46]}, "log10_rate_constant_per_s": {"rev-vdW-DF2": [-20.0, -14.1, -10.0], "r²SCAN+rVV10": [-20.6, -14.6, -10.4], "optB88-vdW": [-20.1, -14.2, -10.0], "RPBE": [-15.9, -10.7, -7.1], "range": [4.7, 3.9, 3.3], "range_without_RPBE": [0.6, 0.5, 0.4]}}, "in_rev-vdW-DF2": {"bonded": "Br to 2 Al", "bonds_to_the_slab_Å": {"Br1–Al(s)": [2.56, 2.56]}, "bader_charge_e": -0.81, "work_function_eV": {"clean": 4.3, "with_it": 4.45}, "largest_move_of_a_slab_atom_Å": 0.07, "wavenumbers_cm-1": "35 64 140", "poses_and_their_eV_above_it_on_the_structures_mesh": [["Br to 2 Al", 0.0], ["Br to 1 Al", 0.14]], "structure_Å": "Br1 0.00 0.00 2.19; Al(s) -1.41 -0.04 0.04; Al(s) 1.40 -0.04 0.04"}, "run_times": ["a search for a fragment's poses with the learned potential PET-MAD (85 atoms): 47 s on 16 vCPUs (AMD EPYC).", "relaxations with a learned potential, and not DFT (85 atoms): 4 s on one shared H100.", "rev-vdW-DF2 relaxation of a slab, 5 runs (84 to 85 atoms): 22 to 120 s each on 16 vCPUs (AMD EPYC).", "rev-vdW-DF2 single point on a slab, with a search for lower electronic states, 3 runs (84 to 85 atoms): 16 to 236 s each on 16 vCPUs (AMD EPYC, Intel Xeon).", "r²SCAN+rVV10 single point on a slab, with a search for lower electronic states, 2 runs (84 to 85 atoms): 87 to 99 s each on 16 vCPUs (AMD EPYC).", "optB88-vdW single point on a slab, with a search for lower electronic states, 2 runs (84 to 85 atoms): 23 to 52 s each on 16 vCPUs (AMD EPYC, Intel Xeon).", "RPBE single point on a slab, with a search for lower electronic states, 2 runs (84 to 85 atoms): 21 to 66 s each on 16 vCPUs (AMD EPYC, Intel Xeon).", "rev-vdW-DF2 force constants of an adsorbate by finite differences in the DFT code (85 atoms): 67 s on 16 vCPUs (AMD EPYC)."]}